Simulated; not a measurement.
{"formula": "KAuI3", "space_group": "P2_1/c", "property": "orbital make-up of the electronic states", "method": {"name": "r²SCAN+rVV10, with Löwdin's projections of the states", "program": "our DFT code", "known_error": "In our tests on 61 crystals, our DFT code and VASP agreed within 0.05 eV on a centre and 1 point on a share nine times in ten, but another choice of orbitals often changes a share by 10 to 60% of itself, and typically moves a centre by 0.1 eV, or by 0.3 for an early metal's d and 0.7 for a metal's p."}, "notes": ["Our DFT code projects the states on free atoms' orbitals, made orthogonal by Löwdin's method, and our own script averages over energy, so counts and shares are approximate.", "A shell's centre is the mean energy of the middle 80% of its filled states, over all its element's atoms, and its marks are the means around their 10% and 90% points. Its count includes its share of the bonds, so a formally empty shell has one too.", "Energies are from the valence-band top, and states are counted down to −12 eV, or −17 for K 3p and I 5p. A shell may have gaps between its marks, so its centre is a mean and needn't be a level. Weight in a distant band can pull a mark far out, and the centre too.", "The shares of the highest filled and the lowest empty state are means over any states that are degenerate with them. Those within 0.3 eV can differ, since a flatter band nearby can outweigh that state.", "The rest of the states lies in shells that aren't named, such as most elements' outer s, or in no orbital, as between the atoms. Most metals' empty p shells aren't projected on, so their neighbours' counts and shares take in part of that weight.", "These states are calculated without spin–orbit coupling, which would split Au 5d and I 5p.", "The remaining notes are on the crystal's structure and ground state.", "With spin–orbit coupling a gap in r²SCAN+rVV10 is usually too narrow, so it needn't be nearer the real one than the gap without."], "caution": "The crystal's structure or ground state is in some doubt; see the notes after the results.", "values": {"filled_shells": {"K 3p": {"electrons_per_atom": 6.0, "centre_eV": -13.29, "lower_mark_eV": -13.3, "upper_mark_eV": -13.2}, "Au 5d": {"electrons_per_atom": 9.5, "centre_eV": -3.54, "lower_mark_eV": -5.0, "upper_mark_eV": -1.5}, "I 5p": {"electrons_per_atom": 5.4, "centre_eV": -1.87, "lower_mark_eV": -4.4, "upper_mark_eV": -0.6}}, "shares_within_0.3_eV_of_the_valence_band_top_percent": {"I 5p": 72, "Au 5d": 17, "the rest": 10}, "shares_within_0.3_eV_of_the_conduction_band_bottom_percent": {"I 5p": 72, "Au 5d": 23, "the rest": 5}, "shares_of_the_highest_filled_state_percent": {"I 5p": 65, "Au 5d": 22, "the rest": 13}, "shares_of_the_lowest_empty_state_percent": {"I 5p": 72, "Au 5d": 22, "the rest": 5}}, "structure": {"cell": {"a": 7.21, "b": 9.223, "c": 13.243, "beta": 121}, "sites": [["K", "4e", 0.1865, 0.1176, 0.7482], ["Au", "2a", 0, 0, 0], ["Au", "2d", 0.5, 0, 0.5], ["I", "4e", 0.1655, 0.1628, 0.4658], ["I", "4e", 0.2641, 0.6555, 0.4644], ["I", "4e", 0.3422, 0.5067, 0.7652]], "relaxed_in": "r²SCAN+rVV10", "starting_structure": "a measured one from the Crystallography Open Database"}, "ground_state": {"method": "r²SCAN+rVV10", "program": "our DFT code", "energy_above_hull_meV_per_atom": 0, "magnetic_order": "none"}, "notes_on_the_results": {"notes": ["The highest energy at which K 3p holds most of the states is −13.20 eV, and the next band begins 0.25 eV above that.", "The remaining notes are on the crystal's structure and ground state.", "The ground state's band edges weren't searched for again with spin–orbit coupling, so its gap with that may be too wide.", "In our tests on compounds of Rh, Ir, Pd, Pt or Au with oxygen or a halogen, so narrow a gap in r²SCAN+rVV10 was typically 45 to 65% narrower than HSE06's, which may itself be too wide."]}, "run_times": {"this_property": ["Our DFT code, r²SCAN+rVV10 single point with density of states (20 atoms, 48 k-points, 240-point k-mesh for the density of states): 89 s on 16 vCPUs (AMD EPYC)."]}}